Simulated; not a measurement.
{"formula": "RhAs4", "space_group": "P2_1/c", "property": "Bader charges", "method": {"name": "r²SCAN, with Bader's analysis of the density", "program": "our DFT code", "known_error": "In our tests on over 100 crystals, our DFT code's and VASP's mean charges of an element differed by 0.01 e in the median, and by about 0.3 e at most, in perchlorates, where our DFT code's match a calculation with all the electrons."}, "notes": ["A Bader charge is not an oxidation state: in a salt it's usually smaller, and in an alloy it also counts how the atoms share the space.", "Our own script averages the atoms' charges, and gives any maximum of the density on a bond between two like atoms of a non-metal or metalloid to those atoms.", "Electrons between the atoms, as in an electride, count as an atom's unless the density has a maximum there."], "structure": {"cell": {"a": 5.185, "b": 5.152, "c": 7.28, "beta": 101.13}, "sites": [["Rh", "2a", 0, 0, 0], ["As", "4e", 0.2093, 0.1843, 0.7474], ["As", "4e", 0.3666, 0.6681, 0.073]], "relaxed_in": "r²SCAN", "starting_structure": "a calculated one from the Alexandria database"}, "values": {"mean_charges_e": {"Rh": -0.09, "As": 0.02}, "mean_basin_volumes_Å3": {"Rh": 17.4, "As": 19.5}}, "ground_state": {"method": "r²SCAN", "program": "our DFT code", "energy_above_hull_meV_per_atom": 108, "magnetic_order": "none"}, "run_times": {"this_property": ["Our DFT code, r²SCAN single point with Bader charges (10 atoms, 480 k-points): 21 s on 16 vCPUs (Intel Xeon)."]}}